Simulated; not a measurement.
{"formula": "Cu2MgSiSe2S2", "space_group": "Fmm2", "property": "Pockels effect", "method": {"name": "r²SCAN perturbation theory for χ⁽²⁾, the Raman tensors, the Born charges and the vibrations at Γ, in a clamped cell at 0 K and at low optical frequency", "program": "The DFT code, with our own scripts for combining those by Veithen, Gonze and Ghosez's formula", "known_error": "In our tests on ten bulk crystals with gaps over 1.5 eV in r²SCAN, a main entry was typically 16% from the measured one and 0.6 to 1.3 times it, but three or four times off against films of AlN and GaN, and other entries were rougher."}, "notes": ["r is in Voigt's notation, with x, y and z along a, b and c. Symmetry gives the entries that aren't listed, and all change sign in the inverted crystal.", "Each largest value is over all polarisations of the light and directions of the field. The field's sense, which isn't given, is the one that makes r positive, and its parts' signs follow that.", "A field E changes the refractive index n by −n³rE/2.", "Copper's filled 3d levels lie too high in r²SCAN, which often makes the gap far too narrow, so the electrons' response may be several times too large.", "The remaining notes are on the crystal's structure and ground state.", "r²SCAN puts Cu's and Ag's filled d levels too high, so such a compound's gap is typically 0.6 to 1.1 eV too narrow, and can close."], "values": {"largest_r_pm_per_V": 0.97, "largest_n3r_pm_per_V": 16.6, "largest_n3r_over_the_permittivity_along_the_field_pm_per_V": 1.92, "of_the_largest_r": {"light_polarised": "at θ = 44° from z and φ = 0° from x", "field": "at θ = 88° from z and φ = 180° from x", "electrons_part_pm_per_V": 0.36, "ions_part_pm_per_V": 0.6, "clamped_permittivity_along_the_field": 8.55, "vibrations_that_give_most": [{"frequency_cm-1": 182, "part_pm_per_V": 0.8, "kinetic_energy": "50% on Se and 43% on Cu"}, {"frequency_cm-1": 467, "part_pm_per_V": -0.13, "kinetic_energy": "58% on Si and 41% on S"}]}, "of_the_largest_n3r": {"light_polarised": "at θ = 43° from z and φ = 90° from x", "field": "at θ = 58° from z and φ = 90° from x", "refractive_index": 2.6, "r_pm_per_V": 0.95, "electrons_part_pm_per_V": 0.84, "ions_part_pm_per_V": 0.11, "vibrations_that_give_most": [{"frequency_cm-1": 269, "part_pm_per_V": 0.9, "kinetic_energy": "41% on Mg, 38% on S, 11% on Se and 11% on Cu"}, {"frequency_cm-1": 279, "part_pm_per_V": -0.37, "kinetic_energy": "39% on Mg, 38% on S and 15% on Se"}]}, "r_pm_per_V": {"r51": 0.96, "r42": -0.81, "r33": -0.52, "r23": -0.47, "r13": 0.47}, "electrons_parts_pm_per_V": {"r51": 0.36, "r42": -0.57, "r33": -0.72, "r23": -0.61, "r13": 0.4}, "ions_parts_pm_per_V": {"r51": 0.61, "r42": -0.24, "r33": 0.2, "r23": 0.13, "r13": 0.07}, "refractive_indices_for_light_polarised": {"along a": 2.501, "along b": 2.557, "along c": 2.638}}, "structure": {"cell": {"a": 7.811, "b": 7.832, "c": 10.548}, "sites": [["Cu", "8b", 0.25, 0.25, 0], ["Mg", "4a", 0, 0, 0.2234], ["Si", "4a", 0, 0, 0.7328], ["Se", "8c", 0, 0.2318, 0.864], ["S", "8d", 0.2214, 0, 0.6101]], "relaxed_in": "r²SCAN", "starting_structure": "a calculated one from the Open Quantum Materials Database"}, "ground_state": {"method": "r²SCAN", "program": "dft", "energy_above_hull_meV_per_atom": 25, "magnetic_order": "none"}, "notes_on_the_results": {"notes": ["The electrons' response keeps r²SCAN's own gap, which is about 1.7 eV on its k-mesh, though a mesh can miss the band edges. The cell is clamped, as above its acoustic resonances, so the part that a piezoelectric strain adds is left out.", "The ratio of n³r to the clamped permittivity along the field is largest for about the same light and field as r."]}, "run_times": {"this_property": ["r²SCAN DFPT Raman tensors and χ⁽²⁾ with their ground state (8 atoms, 4×4×4 k-mesh, 7×7×7 k-mesh for the density and further k-points of its own for the field's response): 3.4 min on 16 vCPUs (AMD EPYC).", "r²SCAN DFPT Γ-point phonons, permittivity and Born charges with their ground state (8 atoms, 96 k-points, further k-points of its own for the field's response): 42 s on 16 vCPUs (AMD EPYC).", "Together these used 65 vCPU-minutes."]}}